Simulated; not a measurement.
{"formula": "Cs6ZnS4", "space_group": "P6_3mc", "property": "spin–orbit splittings at the band edges", "method": {"name": "r²SCAN with spin–orbit coupling", "program": "dft", "known_error": "In our tests on 11 semiconductors with no atom heavier than tellurium, r²SCAN's split-off energies were typically 5% under the measured ones (in Carrier and Wei, arXiv:cond-mat/0403409), while its gaps are usually too narrow, and its spin splittings have had only one test against measurement (Sakano et al., arXiv:1205.3005)."}, "notes": ["The bands, and so the gap, were made self-consistent with spin–orbit coupling, with no atom moved.", "The remaining notes are on the crystal's structure and ground state.", "The gap in r²SCAN+rVV10 is typically 20 to 30% too narrow, by our tests."], "values": {"r²SCAN_gap_without_the_coupling_eV": 2.12, "r²SCAN_gap_with_the_coupling_eV": 2.12, "valence_top_at": "Γ", "conduction_bottom_at": "Γ", "valence_spin_splitting_meV": 0, "valence_spin_splitting_coefficient_α_eV_Å": "under 0.05", "conduction_spin_splitting_meV": 0, "conduction_spin_splitting_coefficient_α_eV_Å": "under 0.05"}, "structure": {"cell": {"a": 10.455, "c": 8.342}, "sites": [["Cs", "6c", 0.1446, 0.8554, 0], ["Cs", "6c", 0.4682, 0.5318, 0.3158], ["Zn", "2b", "1/3", "2/3", 0.708], ["S", "2b", "1/3", "2/3", -0.0015], ["S", "6c", 0.2055, 0.7945, 0.6184]], "relaxed_in": "r²SCAN+rVV10", "starting_structure": "a guess, made by putting other elements into another crystal's structure, and relaxing or resizing it with learned potentials"}, "ground_state": {"method": "r²SCAN+rVV10", "program": "dft", "energy_above_hull_meV_per_atom": 3, "magnetic_order": "none"}, "notes_on_the_results": {"notes": ["Without the coupling, neither edge is a threefold level that lies clear of the other bands, so no split-off energy is given.", "Spins at the valence edge: the band's two branches lie within 1 meV of each other. Near Γ they have no splitting that is linear in k, or one with a coefficient under 0.05 eV Å. The fit gives about 0.035, which is too small to be resolved here.", "Spins at the conduction edge: the band's two branches lie within 1 meV of each other. Near Γ they have no splitting that is linear in k, or one with a coefficient under 0.05 eV Å. The fit gives about 0.018, which is too small to be resolved here."]}, "run_times": {"this_property": ["r²SCAN single point, 2 runs (22 atoms): 28 s (3×3×3 k-mesh) and 49 s (80 k-points) on 4 vCPUs (Intel Xeon).", "r²SCAN single point with band energies (22 atoms, 3×3×3 k-mesh, bands at 28 k-points): 11 s on 16 vCPUs (AMD EPYC).", "r²SCAN single point with band energies (22 atoms, 3×3×3 k-mesh, bands at 3 k-points): 36 s on 4 vCPUs (Intel Xeon).", "r²SCAN+SOC single point with band energies (22 atoms, 3×3×3 k-mesh, with a search for the band edges over many further k-points): 49 s on 16 vCPUs (AMD EPYC).", "Together these used 24 vCPU-minutes."]}}